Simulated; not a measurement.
{"formula": "YCuTe2", "space_group": "P3m1", "property": "point defect", "of": {"defect": "N on Te's site", "site": ["Te", "1b", "1/3", "2/3", 0.7523]}, "method": {"name": "r²SCAN+rVV10 supercell at one k-point, searched from several starting structures in PBEsol, corrected for its size, and set against HSE06's band edges", "program": "VASP 6.6.1, with our DFT code for the band edges and the permittivity, and pydefect 0.10.1 for the correction", "known_error": "Twenty-four acceptors' levels were 0.26 eV from measured ones on average, and mostly too deep; formation energies were 0.5 eV off for Schottky and Frenkel pairs, nearly all in halides, and a like calculation of neutral oxygen vacancies was 0.8 eV off."}, "notes": ["N₂ is taken as no richer than at 1000 K and 1 bar, and all else is at 0 K.", "Only the nearest neighbours are listed, so longer bonds may be left out.", "The remaining notes are on the crystal's structure and ground state.", "r²SCAN+rVV10 puts Cu's and Ag's filled d levels too high, so such a compound's gap is typically 0.6 to 1.1 eV too narrow, and can close.", "With spin–orbit coupling a gap in r²SCAN+rVV10 is usually too narrow, so it needn't be nearer the real one than the gap without."], "caution": "Some of these results are doubtful; see the notes after them.", "values": {"host_band_gap_eV": 1.13, "stable_charges": [0, -1], "transition_levels": [{"charges": "0/-1", "above_valence_band_eV": 0.02, "below_conduction_band_eV": 1.1, "kind": "shallow acceptor"}], "formation_energy_with_fermi_level_at_valence_band_top_eV": {"0": 1.67, "-1": 1.69}, "formation_energy_with_fermi_level_in_mid_gap_eV": 1.13, "growth_for_these_energies": {"favours_the_defect": "most", "chemical_potentials_from_elements_at_0_K_eV": {"N": -1.03, "Te": -0.19}, "in_equilibrium_with": ["the phases into which the crystal would decompose, in its place", "elemental Cu", "N₂ gas at 1000 K and 1 bar", "solid Cu₇Te₄ from OQMD"]}}, "structure": {"cell": {"a": 4.323, "c": 6.856}, "sites": [["Y", "1a", 0, 0, 0], ["Cu", "1b", "1/3", "2/3", 0.3732], ["Te", "1b", "1/3", "2/3", 0.7523], ["Te", "1c", "2/3", "1/3", 0.2771]], "relaxed_in": "r²SCAN+rVV10", "starting_structure": "a calculated one from the Open Quantum Materials Database"}, "ground_state": {"method": "r²SCAN+rVV10", "program": "our DFT code", "energy_above_hull_meV_per_atom": 29, "magnetic_order": "none"}, "notes_on_the_results": {"notes": ["Charges from +1 to −1 were calculated, in a supercell of 48 atoms whose images lie 11.0 Å apart. There, at one mean-value k-point, away from Γ, VASP relaxed ten defect structures with PBEsol, and then, with r²SCAN+rVV10, the best at each charge that the defect held. A relaxation stops, often at its first step in the second functional, once it is predicted to gain under 4 meV more in the first or 8 meV in the second, and that gain is counted. One that runs out of steps may have up to 50 meV left. The size correction (after Kumagai and Oba) uses a static permittivity of 13.5 to 18.2 by axis. Of two sites it is on the one that is lowest at a charge of −1, by 0.80 eV in PBEsol. Its other charges were started only there, and on another site its levels may differ.", "Aligned by the mean electrostatic potential, HSE06's valence-band top lies 0.28 eV below r²SCAN+rVV10's, and its conduction-band bottom 0.09 eV above r²SCAN+rVV10's, whose gap is 0.77 eV with the supercell's settings. These values leave out spin–orbit coupling, which narrows the ground state's gap by 0.23 eV. Unless it is said below, a deep level stays put while those edges move, so its depth changes by that edge's shift.", "The level (0/−1) is shallow: no deeper state of its hole was found by a search that began in PBEsol, and a hydrogen-like model with a calculated band mass of 0.41 free-electron masses binds it by roughly 0.021 eV.", "At a charge of −1, it has 1 Cu at 1.91 Å and 3 Y at 2.23 Å, where Te had 1 Cu at 2.60 Å and 3 Y at 3.02 Å, and lies 0.7 Å off the site, and one Cu atom has moved 1.3 Å towards the defect's site.", "These energies put the crystal 29 meV per atom above its competing phases of other formulas, which is within the functional's error, so it is taken as level with them, which narrows the chemical potentials' range or fixes them.", "These numbers aren't settled, and are only for information. With the Fermi level at the valence-band top, the formation energy came out at 5.37 eV at a charge of +1.", "The remaining notes are on the crystal's structure and ground state.", "Another structure of this formula, one from the Materials Project in space group P2/m, lies 7 meV per atom below the crystal."]}, "run_times": {"this_property": ["Our DFT code, r²SCAN single point, 2 runs (4 atoms): 6 s (108 k-points) and 9 s (450 k-points) on 4 vCPUs (AMD EPYC).", "Our DFT code, r²SCAN single point with band energies, 3 runs (4 atoms, 243 k-points): from 10 s (bands at 12 k-points) to 15 s (bands at 142 k-points) on 4 vCPUs (AMD EPYC), summing to 36 s.", "Our DFT code, HSE06 single point with band energies (4 atoms, 196 k-points, bands at 3 k-points): 43 s on 16 vCPUs (AMD EPYC).", "Our DFT code, HSE06 single point (4 atoms, 196 k-points): 27 s on 16 vCPUs (AMD EPYC).", "Our DFT code, r²SCAN single point with band energies (4 atoms, 240 k-points, bands at 4 k-points): 5 s on 4 vCPUs (AMD EPYC).", "Our DFT code, r²SCAN DFPT Γ-point phonons, permittivity and Born charges with their ground state (4 atoms, 196 k-points, 700-point k-mesh for the density and further k-points of its own for the field's response): 81 s on 4 vCPUs (AMD EPYC).", "pydefect, finite-size charge corrections, 9 runs: 2 to 3 s each on 4 vCPUs (Intel Xeon), summing to 19 s.", "Its runs, timed or not, include those on the perfect crystal, and any on an element, but not those behind its hull of competing phases."]}}